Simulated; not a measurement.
{"formula": "SnSe2", "space_group": "P-3m1", "property": "point defect", "of": {"defect": "interstitial Sn"}, "method": {"name": "DD-RSH-CAM supercell at one k-point, with the atoms held where r²SCAN+rVV10 left them after a search in PBEsol, and corrected for its size", "program": "VASP 6.6.1, with our DFT code for the band gap and the permittivities, and pydefect 0.10.1 for the correction", "known_error": "This sort of defect wasn't checked systematically, but donors' levels deeper than 0.1 eV were 0.4 eV from measured ones on average, and anion vacancies' 0.2 eV."}, "notes": ["Charges from +4 to 0 were calculated, in a supercell of 54 atoms whose images lie 11.5 Å apart. There, at one mean-value k-point, away from Γ, VASP relaxed 22 defect structures with PBEsol, and then, with r²SCAN+rVV10, the best at each charge that the defect held. A relaxation stops, often at its first step in the second functional, once it is predicted to gain under 4 meV more in the first or 8 meV in the second, and that gain is counted. One that runs out of steps may have up to 50 meV left. The size correction (after Kumagai and Oba) uses a static permittivity of 8 to 21 by axis.", "VASP then ran DD-RSH-CAM on four of the defect's structures and on the perfect cell, with the atoms held. Those are the states that were stable in r²SCAN or might become so, and the hybrid hasn't tested any other charge. The valence-band top is the perfect cell's highest level, moved by r²SCAN's step from its k-point to the true top, and the gap of 1.4 eV is DD-RSH-CAM's by our DFT code. These values leave out spin–orbit coupling, which narrows the ground state's gap by 0.03 eV. DD-RSH-CAM's share of exact exchange falls from 100% at short range to 11% at long range, which is the inverse of the crystal's electronic permittivity, and is half way between at 0.4 Å.", "Only the nearest neighbours are listed, so longer bonds may be left out.", "A shallow level's depth isn't the hybrid's own, since the model takes its mass and permittivity from the study in r²SCAN."], "caution": "Some of these results are doubtful; see the notes after them.", "structure": {"cell": {"a": 3.825, "c": 6.232}, "sites": [["Sn", "1a", 0, 0, 0], ["Se", "2d", "1/3", "2/3", 0.2529]], "relaxed_in": "r²SCAN+rVV10", "starting_structure": "a measured one from the Crystallography Open Database"}, "values": {"host_band_gap_eV": 1.45, "stable_charges": [4, 2, 1, 0], "further_charges_may_be_stable": true, "transition_levels": [{"charges": "+4/+2", "above_valence_band_eV": 0.67, "below_conduction_band_eV": 0.77}, {"charges": "+2/+1", "above_valence_band_eV": 1.37, "below_conduction_band_eV": 0.08, "kind": "shallow donor"}, {"charges": "+1/0", "above_valence_band_eV": 1.43, "below_conduction_band_eV": 0.02, "kind": "shallow donor"}]}, "ground_state": {"method": "r²SCAN+rVV10", "program": "our DFT code", "energy_above_hull_meV_per_atom": 0, "magnetic_order": "none"}, "notes_on_the_results": {"notes": ["As the Fermi level rises through the gap, the defect's charge goes from +4 to +2, then +1, then 0. (+4/+2) lies 0.67 eV above the valence-band top and 0.77 eV below the conduction-band bottom. It takes more than one electron at once, but there the charge +3 lies 0.01 eV higher, so near that a negative U isn't shown. (+2/+1) is shallow: no deeper state of its electron was found, and a hydrogen-like model with a calculated band mass of 0.34 free-electron masses binds it by roughly 0.08 eV. (+1/0) is shallow: no deeper state of its electron was found, and a hydrogen-like model with a calculated band mass of 0.34 free-electron masses binds it by roughly 0.02 eV. No negative state was found to be stable in the gap.", "Counting from the valence-band top, the study from r²SCAN+rVV10's energies, in HSE06's gap of 1.3 eV, has (+4/+2) at 0.52 eV; (+2/+1) shallow, about 0.08 eV from the conduction-band bottom by a hydrogen-like model; (+1/0) shallow, about 0.02 eV from the conduction-band bottom by a hydrogen-like model. That puts (+4/+2) 0.78 eV below HSE06's conduction-band bottom.", "At a charge of +2, it has 6 Se at 2.80 Å. At a charge of +4, it has 6 Se at 2.70 Å.", "In DD-RSH-CAM some of the charge is in a band at a charge of +1, so that state is left out.", "No run was made at a negative charge, since the search stops where PBEsol shows no level of the defect's own for more electrons, so such a state isn't ruled out.", "These further numbers aren't settled. A state at a charge of +1 isn't counted, since some of the charge is in a band. If it is counted, then by DD-RSH-CAM's own states, at +4, +3, +2 and +1, (+2/+1) lies 0.01 eV below the conduction-band bottom. The energy of so spread an electron depends on the cell. At its one k-point, the perfect crystal's lowest empty level lies 0.34 eV above the conduction-band bottom, and the electron gains up to 0.18 eV by exchange with itself.", "The remaining notes are on the crystal's structure and ground state.", "At its size, the gap in r²SCAN+rVV10 is typically 20 to 40% too narrow, by our tests, and can be under half the real one."]}, "run_times": {"this_property": ["Our DFT code, r²SCAN DFPT permittivity and Born charges with their ground state (3 atoms, 320 k-points, 320-point k-mesh for the density and further k-points of its own for the field's response): 39 s on 4 vCPUs (Intel Xeon 6975P-C).", "Our DFT code, RPA@r²SCAN dielectric matrix at one q-point with its ground state (3 atoms, 9 k-points, 709 empty bands, 150 eV screening cutoff): 5 s on 4 vCPUs (AMD EPYC).", "Our DFT code, DD-RSH-CAM single point (3 atoms, 240 k-points): 29 s on 16 vCPUs (Intel Xeon).", "Our DFT code, DD-RSH-CAM's screened stand-in single point with band energies (3 atoms, 240 k-points, bands at 5 k-points): 48 s on 16 vCPUs (AMD EPYC).", "Our DFT code, r²SCAN single point, 2 runs (3 atoms): 4 s (144 k-points) and 5 s (576 k-points) on 4 vCPUs (AMD EPYC).", "Our DFT code, r²SCAN single point with band energies, 4 runs (3 atoms): from 4 s (320 k-points, bands at 36 k-points) to 6 s (320 k-points, bands at 192 k-points) on 4 vCPUs (AMD EPYC), summing to 19 s.", "Our DFT code, HSE06 single point with band energies (3 atoms, 240 k-points, bands at 5 k-points): 42 s on 16 vCPUs (AMD EPYC).", "Our DFT code, r²SCAN DFPT Γ-point phonons, permittivity and Born charges with their ground state (3 atoms, 320 k-points, 320-point k-mesh for the density and further k-points of its own for the field's response): 48 s on 4 vCPUs (AMD EPYC).", "pydefect, finite-size charge corrections, 23 runs: 2 to 3 s each on 4 vCPUs, summing to 51 s.", "Its runs, timed or not, include those on the perfect crystal, and the semilocal search for the defect's structures."]}}